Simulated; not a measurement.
{"formula": "SrRh2Sb2", "space_group": "C2/m", "property": "plasma frequency and Fermi velocity", "method": {"name": "r²SCAN", "program": "The DFT code and BoltzTraP2 26.3.1", "known_error": "In our tests on 28 metals, its plasma frequencies missed the measured ones by 13% in the median and were mostly too high, most of all in the magnets Fe and FeSn, at 1.7 and 2.6 times the measured."}, "notes": ["BoltzTraP2 interpolated the bands from 582 irreducible k-points. The sums over the Fermi surface are at 300 K, without spin–orbit coupling. The plasma frequency is Drude's, unscreened. All electrons are taken to have one mean free path λ, which isn't calculated. Correlations that make electrons heavier are left out."], "values": {"plasma_frequency_eV": 3.74, "rms_fermi_velocity_1e5_m_per_s": 5.77, "resistivity_times_mean_free_path_1e-16_ohm_m2": 21.3, "lowest_plasma_frequency_eV": 3.21, "highest_plasma_frequency_eV": 4.11, "resistivity_times_mean_free_path_along_best_axis_1e-16_ohm_m2": 19.0, "resistivity_times_mean_free_path_along_worst_axis_1e-16_ohm_m2": 26.9}, "structure": {"cell": {"a": 6.078, "b": 7.132, "c": 5.969, "beta": 116.57}, "sites": [["Sr", "2a", 0, 0, 0], ["Rh", "4h", 0, 0.2125, 0.5], ["Sb", "4i", 0.384, 0, 0.7028]], "relaxed_in": "r²SCAN", "starting_structure": "a calculated one from the Alexandria database"}, "ground_state": {"method": "r²SCAN", "program": "dft", "energy_above_hull_meV_per_atom": 11, "magnetic_order": "none"}, "notes_on_the_results": {"notes": ["The plasma frequency is 4.11 eV at 7° from the normal to the ab plane, 3.83 along b and 3.21 at 7° from a, with a root mean square of 3.74. On their own k-mesh, these sums have 0.37 states per eV and atom at the Fermi level.", "The resistivity times λ is 19.0 × 10⁻¹⁶ Ω m² along b, 19.6 at 8° from c and 26.9 at 8° from the normal to the bc plane, with a harmonic mean of 21.3.", "The remaining notes are on the crystal's structure and ground state.", "The crystal lies 11 meV per atom above another structure of this formula, one from OQMD in space group P4/nmm."]}, "run_times": {"this_property": ["r²SCAN single point with band energies (5 atoms, 384 k-points, bands at 227 k-points): 26 s on 4 vCPUs (AMD EPYC).", "r²SCAN single point with band energies, 2 runs (5 atoms, 384 k-points): 10 s (bands at 320 k-points) and 11 s (bands at 582 k-points) on 16 vCPUs (AMD EPYC).", "BoltzTraP2, band interpolation and Boltzmann transport, 2 runs (5 atoms, 4 bands): 5 s (227 irreducible k-points) and 5 s (582 irreducible k-points) on 4 vCPUs (Intel Xeon).", "Together these used 8.0 vCPU-minutes."]}}